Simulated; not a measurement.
{"formula": "ScSnTaO6", "space_group": "P4_2nm", "property": "band gap", "method": {"name": "HSE06, without phonons or spin–orbit coupling, but for the values that name the coupling", "program": "dft"}, "notes": ["The change that spin–orbit coupling makes to the gap is from HSE06 made self-consistent with it."], "values": {"band_gap_eV": 4.23, "gap_type": "direct", "valence_top_at": "Γ", "conduction_bottom_at": "Γ", "least_direct_gap_eV": 4.23, "band_gap_with_spin_orbit_eV": 4.23, "least_direct_gap_with_spin_orbit_eV": 4.23}, "structure": {"cell": {"a": 4.769, "c": 9.457}, "sites": [["Sc", "2a", 0, 0, 0], ["Sn", "2a", 0, 0, 0.3318], ["Ta", "2a", 0, 0, 0.6678], ["O", "4c", 0.1896, 0.1896, 0.5038], ["O", "4c", 0.1945, 0.1945, 0.8228], ["O", "4c", 0.2036, 0.2036, 0.1693]], "relaxed_in": "r²SCAN", "starting_structure": "a calculated one from the Alexandria database"}, "ground_state": {"method": "r²SCAN", "program": "dft", "energy_above_hull_meV_per_atom": 36, "band_gap_eV": 3.12, "band_gap_with_spin_orbit_eV": 3.12, "magnetic_order": "none"}, "notes_on_the_results": {"on_the_method": {"known_error": "In our tests on 35 oxides of early transition metals to which it gave over 4 eV, HSE06's gap was always wider than the measured one, mostly an edge of absorption, by 1.0 eV on average."}}, "run_times": {"this_property": ["HSE06 single point, 2 runs (18 atoms): 10 s (18 k-points) and 19 s (32 k-points) on 16 vCPUs (AMD EPYC).", "HSE06+SOC single point (18 atoms, 18 k-points): 57 s on 16 vCPUs (AMD EPYC).", "Together these used 23 vCPU-minutes."]}}